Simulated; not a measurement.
{"formula": "Zn4Se3S", "space_group": "R3m", "property": "Raman spectrum", "method": {"name": "harmonic modes at Γ, from force constants, Born charges and Raman tensors by perturbation theory in r²SCAN, with Placzek's formula for a powder's areas at 532 nm and 300 K, off resonance", "program": "The DFT code, with our own scripts for the modes, their symmetries and their areas", "known_error": "In our tests on 40 insulators, half of 110 measured Raman lines were met within 1.4%, and nine in ten within 7%; the line of largest area was the one that is measured strongest in 8 of 10 crystals (whose spectra we took from memory), and no efficiency was set against a measured one."}, "notes": ["Strongest means of largest area. Widths aren't calculated, and a narrow line may stand taller.", "Only a few kinds of bond are examined in naming a mode's motion, so it may also stretch others.", "The remaining notes are on the crystal's structure and ground state.", "The gap in r²SCAN is typically 20 to 30% too narrow, by our tests."], "caution": "Some of these results are doubtful; see the notes after them.", "values": {"lines_allowed_by_symmetry": 14, "strongest_line_cm-1": 116, "strongest_line_percent_of_area": 20, "strongest_line_efficiency_1e-9_per_cm_per_sr": 13, "total_efficiency_1e-9_per_cm_per_sr": 67, "lines": [{"frequency_cm-1": 45, "symmetry": "E", "area_percent_of_strongest": null, "kinetic_energy_and_motion": "Se 50%, Zn 50%"}, {"frequency_cm-1": 48, "symmetry": "E", "area_percent_of_strongest": null, "kinetic_energy_and_motion": "Zn 54%, Se 40%"}, {"frequency_cm-1": 61, "symmetry": "E", "area_percent_of_strongest": 17, "kinetic_energy_and_motion": "Zn 66%, Se 19%"}, {"frequency_cm-1": 116, "symmetry": "A1", "area_percent_of_strongest": 100, "kinetic_energy_and_motion": "Se 51%, Zn 49%"}, {"frequency_cm-1": 124, "symmetry": "A1", "area_percent_of_strongest": 3, "kinetic_energy_and_motion": "Zn 61%, Se 29%"}, {"frequency_cm-1": 182, "symmetry": "A1", "area_percent_of_strongest": 90, "kinetic_energy_and_motion": "Zn 81%, Se 16%"}, {"frequency_cm-1": 209, "symmetry": "A1", "area_percent_of_strongest": 15, "kinetic_energy_and_motion": "Se 52%, Zn 47%; stretches Zn–Se"}, {"frequency_cm-1": 210, "symmetry": "E", "area_percent_of_strongest": 13, "kinetic_energy_and_motion": "Zn 52%, Se 48%; stretches Zn–Se"}, {"frequency_cm-1": 212, "symmetry": "E", "area_percent_of_strongest": 26, "kinetic_energy_and_motion": "Zn 53%, Se 47%; stretches Zn–Se"}, {"frequency_cm-1": 212, "symmetry": "E", "area_percent_of_strongest": 3, "kinetic_energy_and_motion": "Se 50%, Zn 49%; stretches Zn–Se"}, {"frequency_cm-1": 225, "symmetry": "A1", "area_percent_of_strongest": 15, "kinetic_energy_and_motion": "Se 56%, Zn 42%; stretches Zn–Se"}, {"frequency_cm-1": 240, "symmetry": "A1", "area_percent_of_strongest": 92, "kinetic_energy_and_motion": "Zn 51%, Se 49%; stretches Zn–Se"}, {"frequency_cm-1": 249, "symmetry": "E", "area_percent_of_strongest": 79, "kinetic_energy_and_motion": "S 73%, Zn 26%; stretches Zn–S"}, {"frequency_cm-1": 315, "symmetry": "A1", "area_percent_of_strongest": 54, "kinetic_energy_and_motion": "S 78%, Zn 20%; stretches Zn–S"}], "optical_modes_by_where_symmetry_allows_them": {"Raman and infrared": "7A1 + 7E"}, "mean_electronic_permittivity": 6.16}, "structure": {"cell": {"a": 3.957, "c": 38.791}, "sites": [["Zn", "3a", 0, 0, 0], ["Zn", "3a", 0, 0, 0.2482], ["Zn", "3a", 0, 0, 0.4966], ["Zn", "3a", 0, 0, 0.7448], ["Se", "3a", 0, 0, 0.3114], ["Se", "3a", 0, 0, 0.5598], ["Se", "3a", 0, 0, 0.8081], ["S", "3a", 0, 0, 0.0602]], "relaxed_in": "r²SCAN", "starting_structure": "a calculated one from the Alexandria database"}, "ground_state": {"method": "r²SCAN", "program": "dft", "energy_above_hull_meV_per_atom": 9, "magnetic_order": "none"}, "notes_on_the_results": {"notes": ["Its lines under 50 cm⁻¹ aren't counted among the strongest, in the shares or in the efficiencies. They lie close to the laser's own line, and their areas go nearly as the inverse square of an unsure frequency. As calculated, and in percent of the strongest line above 50 cm⁻¹, those areas are 1 at 45 and 3 at 48 cm⁻¹.", "The line at 240 cm⁻¹ is 92% as strong as the strongest, so a small error could make them change places.", "In the vibration at 116 cm⁻¹, with the largest move of an atom taken as 0.1 Å, the first-order changes of length include +0.03 to +0.05 Å for Zn–S (2.33 to 2.39 Å long, and changing most at 2.33) and −0.06 to +0.01 Å for Zn–Se (2.44 to 2.46 Å long, and changing most at 2.45).", "For the three strongest lines above 50 cm⁻¹, the sites with at least 15% of the kinetic energy are: Se1 (26%), Se3 (25%), Zn4 (16%) and Zn2 (15%) in the A1 line at 116 cm⁻¹; Se1 (27%), Se3 (21%), Zn2 (21%) and Zn4 (16%) in the A1 line at 240 cm⁻¹; Zn1 (32%), Zn2 (21%) and Zn3 (15%) in the A1 line at 182 cm⁻¹. An element's sites are numbered in the structure's order.", "With a least direct gap of only 1.91 eV in r²SCAN, the Raman strengths are rough, and in our test a gap of 1.2 eV gave ZnO the wrong strongest line. They grow fast as a gap narrows, so any error in the gap shows in them, and a laser of 2.33 eV that is near the real gap, or above it, gives other strengths, by resonance.", "Polar modes are given at their transverse frequencies, with only the Raman area that is scattered within about 15 cm⁻¹ of those. Their longitudinal and oblique waves scatter at other frequencies, up to 329 cm⁻¹, and are left out of the lines, the total and the shares.", "A separate calculation of its harmonic spectrum, by frozen waves, found no imaginary mode at its own wavevectors."]}, "run_times": {"this_property": ["r²SCAN DFPT Γ-point phonons, permittivity and Born charges with their ground state (8 atoms, 100 k-points, further k-points of its own for the field's response): 3.2 min on 4 vCPUs (AMD EPYC 7R32).", "r²SCAN DFPT Raman tensors and χ⁽²⁾ with their ground state (8 atoms, 64 k-points, 432-point k-mesh for the density and further k-points of its own for the field's response): 4.7 min on 16 vCPUs (AMD EPYC).", "Together these used 88 vCPU-minutes."]}}